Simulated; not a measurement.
{"material": "amorphous Si₅₃Zr₂₃Ca₁₈Y₆ oxynitride with 17% N", "family": "silicate glasses and oxynitrides", "design": {"base": "Si", "second": "Ca", "second_percent": 18, "third": "Zr", "third_percent": 23, "fourth": "Y", "fourth_percent": 6, "nitrogen": 17}, "nominal_atomic_percent": {"Ca": 6.79, "N": 10.58, "O": 51.68, "Si": 20.0, "Y": 2.26, "Zr": 8.68}, "method": "One cell of this glass, which learned potentials quenched from the melt and DFT then relaxed. One cell's values scatter about the glass's. Springs kept the hot anions from pairing. So fast a quench leaves more disorder than a real glass has, and the composition may really crystallise or unmix. VASP then calculated the cells in r²SCAN+rVV10 at one k-point, without spin. A cell counts as relaxed if no force is over 0.15 eV/Å. A learned potential proposes how the ions follow a strain or a field, and directions in which it slides are pinned. That can leave one cell's modulus a fifth too high. The moduli are Voigt's averages, an upper bound. Neighbours are counted within 1.32 times the cation's usual distance to its three nearest anions, and their means are over the cations. The mean bond length averages each kind of bond's median. The formation energy is from the elements' crystals and molecules, whose runs had their own cutoff and k-meshes, with no correction. The electrons' responses are plain r²SCAN's. The spectrum is of independent electrons on a finer mesh, with the empty bands raised by HSE06's shift. Tauc's line is fitted where α is 30,000 to 200,000 per cm, and no gap is given where it ends well below the cells' lowest transitions. The index is at 633 nm, from ε∞ in a finite field, with that spectrum's dispersion.", "check_against_measurements": {"summary": "Against measurements on dense films and bulk glasses of oxides and oxynitrides, this method's mean error, and its root-mean-square error in a change, were: density 1% low and 5% (45 cases); Young's modulus 18% low and 21% (29 cases); index 1% high and 3% (34 cases); dielectric constant κ 3% low and 37% (76 cases); Tauc gap 13% low and 23% (31 cases, and 1 with no value). Over amorphous materials of all sorts, they were 1% high and 2% for 50 bond lengths, and 1% high and 13% for 53 coordination numbers. No formation energy or thermal conductivity was compared.", "properties": {"density": {"bar": "met", "least_change_taken_as_resolved": "12%"}, "Young's modulus": {"bar": "missed, with an error in a change of 21% (23% among films), against a bar of 11% and 64% for predicting no change", "least_change_taken_as_resolved": "26%"}, "refractive index": {"bar": "missed, with an error in a change of 4.1% among films, against a bar of 3.5% and 19% for predicting no change", "least_change_taken_as_resolved": "7%"}, "dielectric constant κ": {"bar": "missed, with an error in a change of 37% (45% among films), against a bar of 15% and 90% for predicting no change", "least_change_taken_as_resolved": "45%"}, "Tauc gap": {"bar": "missed, with an error in a change of 23%, against a bar of 9% and 39% for predicting no change", "least_change_taken_as_resolved": "26%"}, "mean bond length": {"bar": "missed, with an error in a change of 2.7% among films, against a bar of 2% and 22% for predicting no change", "least_change_taken_as_resolved": "4%"}, "mean coordination number": {"bar": "missed, with an error in a change of 13% (15% among films), against a bar of 10% and 69% for predicting no change", "least_change_taken_as_resolved": "17%"}}}, "atoms_in_the_cell": {"Ca": 6, "N": 11, "O": 52, "Si": 20, "Y": 3, "Zr": 9}, "density_g_per_cm3": 3.658, "youngs_modulus_gpa": 93.546, "mean_coordination": 5.079, "mean_bond_length_angstrom": 2.014, "formation_energy_ev_per_atom": -2.905, "static_dielectric_constant": 11.467, "refractive_index": 1.86, "tauc_gap_ev": 4.595, "bulk_modulus_gpa": 66.339, "shear_modulus_gpa": 36.975, "electronic_dielectric_constant": 3.366, "hse06_gap_between_levels_at_gamma_ev": 4.71, "failures": [], "structure_from_the_learned_potential": {"cubic_cell_side_angstrom": 10.944, "positions_angstrom": {"Ca": [[8.675, 9.321, 8.721], [3.004, 5.253, 1.353], [2.162, 9.614, 5.137], [4.242, 1.632, 5.575], [4.977, 2.461, 1.279], [9.864, 7.157, 10.903]], "N": [[1.988, 6.005, 7.769], [1.517, 7.248, 5.511], [7.942, 4.657, 6.344], [5.754, 10.52, 5.526], [7.682, 0.095, 7.066], [3.046, 3.628, 8.49], [4.435, 6.236, 8.793], [10.073, 1.614, 7.747], [9.383, 6.622, 5.738], [0.702, 2.543, 9.892], [2.935, 8.658, 10.287]], "O": [[7.128, 5.268, 9.919], [3.782, 7.271, 1.638], [3.35, 0.398, 3.731], [8.515, 1.568, 1.617], [3.19, 8.48, 7.234], [2.031, 5.116, 10.331], [1.821, 1.8, 7.236], [0.387, 2.711, 5.486], [4.717, 0.903, 7.695], [6.284, 2.656, 5.246], [4.909, 4.596, 0.431], [2.856, 5.715, 3.7], [0.783, 6.986, 2.824], [10.39, 5.049, 10.144], [0.515, 0.025, 5.729], [9.402, 3.445, 3.49], [10.713, 4.692, 7.221], [6.601, 6.741, 7.114], [6.921, 6.419, 4.498], [8.008, 8.846, 5.491], [0.559, 4.897, 4.351], [3.2, 3.698, 5.433], [6.481, 1.692, 10.772], [5.386, 8.416, 10.883], [0.323, 8.46, 9.471], [4.175, 8.613, 4.163], [0.434, 1.238, 2.31], [9.237, 6.85, 8.67], [9.765, 0.238, 10.033], [10.318, 8.794, 4.213], [1.864, 10.758, 8.978], [3.932, 9.965, 1.559], [10.219, 8.773, 6.917], [10.161, 8.673, 1.639], [8.143, 0.11, 4.155], [8.949, 2.674, 10.117], [0.669, 4.11, 1.287], [1.082, 10.293, 0.442], [6.675, 6.475, 1.269], [1.424, 9.575, 2.936], [8.005, 8.576, 0.033], [4.873, 4.4, 3.266], [6.341, 8.782, 2.332], [4.194, 6.312, 6.099], [5.464, 4.268, 7.168], [3.078, 1.475, 0.344], [5.923, 9.509, 8.261], [7.33, 3.809, 1.127], [7.459, 2.641, 7.765], [2.55, 3.194, 2.951], [5.958, 1.245, 2.955], [8.773, 2.218, 5.586]], "Si": [[7.672, 6.281, 5.881], [10.202, 1.707, 9.48], [0.66, 4.114, 10.591], [5.862, 10.803, 7.268], [1.379, 6.29, 4.166], [7.453, 10.364, 5.451], [6.446, 5.049, 0.395], [6.735, 3.51, 6.531], [0.402, 1.357, 6.509], [1.473, 9.522, 9.972], [0.219, 8.519, 2.865], [3.447, 4.159, 3.912], [8.511, 1.57, 7.062], [2.998, 5.247, 8.967], [9.546, 8.301, 5.514], [2.774, 7.021, 6.61], [7.782, 2.375, 0.368], [5.237, 5.858, 7.327], [3.895, 8.566, 0.73], [6.735, 8.11, 0.89]], "Y": [[5.144, 6.798, 3.454], [9.914, 10.789, 1.2], [8.71, 4.645, 8.739]], "Zr": [[2.279, 0.295, 1.917], [2.662, 1.666, 9.274], [0.408, 3.101, 2.976], [4.4, 8.34, 8.875], [5.079, 10.167, 3.437], [1.76, 3.897, 6.888], [7.659, 1.972, 3.637], [9.746, 4.24, 5.404], [10.853, 6.922, 7.594]]}}, "structure_relaxed_by_dft": {"cubic_cell_side_angstrom": 10.929, "positions_angstrom": {"Ca": [[8.609, 9.281, 8.717], [2.975, 5.25, 1.35], [2.176, 9.616, 5.123], [4.192, 1.611, 5.604], [4.965, 2.453, 1.266], [9.836, 7.13, 10.903]], "N": [[1.991, 5.994, 7.742], [1.537, 7.268, 5.486], [7.902, 4.657, 6.297], [5.73, 10.505, 5.543], [7.661, 0.108, 7.071], [3.037, 3.609, 8.45], [4.424, 6.223, 8.785], [10.069, 1.61, 7.725], [9.371, 6.615, 5.75], [0.706, 2.524, 9.884], [2.939, 8.663, 10.26]], "O": [[7.113, 5.284, 9.907], [3.754, 7.266, 1.643], [3.35, 0.403, 3.725], [8.514, 1.576, 1.622], [3.205, 8.475, 7.23], [2.032, 5.094, 10.307], [1.821, 1.792, 7.2], [0.38, 2.704, 5.456], [4.679, 0.872, 7.727], [6.247, 2.619, 5.259], [4.89, 4.597, 0.437], [2.872, 5.7, 3.695], [0.79, 6.966, 2.81], [10.382, 5.047, 10.116], [0.504, 0.027, 5.667], [9.392, 3.46, 3.482], [10.676, 4.674, 7.227], [6.599, 6.745, 7.118], [6.917, 6.462, 4.486], [8.007, 8.84, 5.526], [0.578, 4.899, 4.376], [3.204, 3.688, 5.427], [6.475, 1.68, 10.761], [5.376, 8.397, 10.878], [0.332, 8.412, 9.456], [4.176, 8.616, 4.159], [0.437, 1.239, 2.301], [9.202, 6.852, 8.669], [9.747, 0.228, 10.014], [10.291, 8.762, 4.194], [1.825, 10.742, 8.937], [3.932, 9.958, 1.556], [10.229, 8.766, 6.916], [10.15, 8.654, 1.622], [8.106, 0.11, 4.16], [8.941, 2.671, 10.097], [0.678, 4.108, 1.286], [1.087, 10.275, 0.434], [6.661, 6.469, 1.282], [1.422, 9.562, 2.927], [7.994, 8.559, 0.029], [4.902, 4.386, 3.273], [6.343, 8.788, 2.331], [4.205, 6.312, 6.084], [5.458, 4.269, 7.172], [3.085, 1.462, 0.322], [5.953, 9.496, 8.281], [7.32, 3.809, 1.119], [7.452, 2.651, 7.765], [2.559, 3.187, 2.94], [5.951, 1.25, 2.944], [8.758, 2.223, 5.58]], "Si": [[7.659, 6.293, 5.87], [10.2, 1.695, 9.461], [0.66, 4.094, 10.572], [5.853, 10.784, 7.279], [1.399, 6.288, 4.16], [7.431, 10.349, 5.463], [6.429, 5.051, 0.398], [6.714, 3.5, 6.521], [0.396, 1.346, 6.478], [1.467, 9.505, 9.945], [0.221, 8.5, 2.854], [3.468, 4.143, 3.906], [8.5, 1.573, 7.06], [2.996, 5.226, 8.941], [9.544, 8.29, 5.517], [2.78, 7.02, 6.593], [7.78, 2.371, 0.367], [5.235, 5.858, 7.327], [3.88, 8.557, 0.727], [6.726, 8.101, 0.895]], "Y": [[5.13, 6.787, 3.457], [9.905, 10.773, 1.193], [8.691, 4.636, 8.723]], "Zr": [[2.278, 0.302, 1.913], [2.688, 1.644, 9.237], [0.411, 3.093, 2.98], [4.414, 8.323, 8.864], [5.091, 10.165, 3.422], [1.736, 3.885, 6.856], [7.644, 1.984, 3.649], [9.728, 4.261, 5.393], [10.842, 6.925, 7.626]]}}, "run_times": ["melt and quench on the learned potential PET-MAD-S 1.6 (with VASP's single points, to correct its pressure), 6 runs (95 to 101 atoms): 4,127 to 8,239 s each on 4 vCPUs (AMD EPYC, Intel Xeon).", "r²SCAN+rVV10 relaxation in VASP, 6 runs (95 to 101 atoms): 230 to 1,354 s each on 16 vCPUs (AMD EPYC, Intel Xeon).", "r²SCAN response to a field in VASP, 4 runs (95 to 101 atoms): 712 to 2,716 s each on 16 vCPUs (AMD EPYC, Intel Xeon).", "r²SCAN+rVV10 force constants in VASP, 4 runs (95 to 101 atoms): 374 to 827 s each on 16 vCPUs (AMD EPYC, Intel Xeon).", "r²SCAN+rVV10 elastic constants in VASP, 6 runs (95 to 101 atoms): 710 to 1,462 s each on 16 vCPUs (AMD EPYC, Intel Xeon).", "HSE06 levels in VASP, 4 runs (95 to 101 atoms): 199 to 212 s each on 16 vCPUs (AMD EPYC).", "r²SCAN optical spectrum in VASP, 4 runs (95 to 101 atoms): 436 to 775 s each on 16 vCPUs (AMD EPYC, Intel Xeon)."]}